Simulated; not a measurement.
{"formula": "BaGa2Al2", "space_group": "P4/nmm", "property": "electric field gradients and quadrupole couplings", "method": {"name": "r²SCAN", "program": "dft", "known_error": "In our tests on 74 crystals, 83 quadrupole couplings of various elements lay typically 10% from the measured ones, and within 25% four times in five, though small ones can be far off."}, "notes": ["The gradients are for atoms at rest. Vzz is the tensor's principal value of largest size. A coupling is the size of eQVzz/h, for the isotope's tabulated quadrupole moment Q (Stone, IAEA, INDC(NDS)-0833, 2021). A site's number counts its element's sites in the structure's order."], "caution": "Some of these results are doubtful; see the notes after them.", "structure": {"origin_choice": 2, "cell": {"a": 4.544, "c": 10.983}, "sites": [["Ba", "2c", 0.25, 0.25, 0.2474], ["Ga", "2a", 0.75, 0.25, 0], ["Ga", "2c", 0.25, 0.25, 0.6319], ["Al", "2b", 0.75, 0.25, 0.5], ["Al", "2c", 0.25, 0.25, 0.873]], "relaxed_in": "r²SCAN", "starting_structure": "a calculated one from the Alexandria database"}, "values": {"sites": {"Ba": {"Vzz_1e21_V_per_m2": 3.59, "asymmetry": 0.0, "isotope": "137Ba", "quadrupole_coupling_size_MHz": 20.5, "highest_NQR_line_MHz": 10.3}, "Ga1": {"Vzz_1e21_V_per_m2": -7.73, "asymmetry": 0.0, "isotope": "69Ga", "quadrupole_coupling_size_MHz": 32.0, "highest_NQR_line_MHz": 16.0}, "Ga2": {"Vzz_1e21_V_per_m2": -1.02, "asymmetry": 0.0, "isotope": "69Ga", "quadrupole_coupling_size_MHz": 4.23, "highest_NQR_line_MHz": 2.12}, "Al1": {"Vzz_1e21_V_per_m2": -1.76, "asymmetry": 0.0, "Vzz_axis": "along c", "isotope": "27Al", "quadrupole_coupling_size_MHz": 6.25, "highest_NQR_line_MHz": 1.87}, "Al2": {"Vzz_1e21_V_per_m2": -0.2, "asymmetry": 0.0, "Vzz_axis": "along c (towards a neighbouring Ga)", "isotope": "27Al", "quadrupole_coupling_size_MHz": 0.717, "highest_NQR_line_MHz": 0.215}}}, "ground_state": {"method": "r²SCAN", "program": "dft", "energy_above_hull_meV_per_atom": 16, "magnetic_order": "none"}, "notes_on_the_results": {"notes": ["By Löwdin's projections, Al1's p orbital along the axis of Vzz holds 0.71 electrons, and the two across it 0.61 each on average; Al2's p orbital along the axis of Vzz holds 0.68 electrons, and the two across it 0.68 each on average. These counts move charge from anions to cations, so they compare only between sites with like neighbours, and to about 0.03 electron. In our tests an imbalance of under 0.2 electron followed the gradient poorly.", "At Ba, Ga1 and Ga2, a coarser mesh of k-points may change the gradient by up to a quarter, or by 0.04 × 10²¹ V/m² where it is small.", "The remaining notes are on the crystal's structure and ground state.", "The crystal lies 16 meV per atom above another structure of this formula, one from the Materials Project in space group I4/mmm."]}, "run_times": {"this_property": ["r²SCAN single point with electric field gradients (10 atoms, 1,690 k-points): 23 s on 16 vCPUs (Intel Xeon).", "r²SCAN single point with electric field gradients (10 atoms, 784 k-points): 25 s on 4 vCPUs (Intel Xeon).", "r²SCAN single point (10 atoms, 384 k-points): 37 s on 4 vCPUs (Intel Xeon).", "Together these used 10 vCPU-minutes."]}}